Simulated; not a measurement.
{"formula": "LiTlBi2O6", "space_group": "R3", "property": "spin–orbit splittings at the band edges", "method": {"name": "r²SCAN with spin–orbit coupling", "program": "dft", "known_error": "In our tests on 11 semiconductors with no atom heavier than tellurium, r²SCAN's split-off energies were typically 5% under the measured ones (in Carrier and Wei, arXiv:cond-mat/0403409), while its gaps are usually too narrow, and its spin splittings have had only one test against measurement (Sakano et al., arXiv:1205.3005)."}, "notes": ["The bands, and so the gap, were made self-consistent with spin–orbit coupling, with no atom moved.", "Coordinates of k are in the reciprocal axes of the conventional cell.", "The remaining notes are on the crystal's structure and ground state.", "The gap in r²SCAN is typically 20 to 30% too narrow, by our tests."], "values": {"r²SCAN_gap_without_the_coupling_eV": 1.11, "r²SCAN_gap_with_the_coupling_eV": 1.06, "valence_top_at": "near k = (0.01, 0.38, 1.26)", "conduction_bottom_at": "zone-boundary point k = (0, 0, 1.5)", "valence_spin_splitting_meV": 10, "conduction_spin_splitting_meV": 0, "conduction_spin_splitting_coefficient_α_eV_Å": 0.06}, "structure": {"cell": {"a": 5.645, "c": 15.114}, "sites": [["Li", "3a", 0, 0, 0], ["Tl", "3a", 0, 0, 0.4999], ["Bi", "3a", 0, 0, 0.2253], ["Bi", "3a", 0, 0, 0.7114], ["O", "9b", 0.0141, 0.296, 0.6197], ["O", "9b", 0.0321, 0.6917, 0.7806]], "relaxed_in": "r²SCAN", "starting_structure": "a calculated one from the Alexandria database"}, "ground_state": {"method": "r²SCAN", "program": "dft", "energy_above_hull_meV_per_atom": 62, "magnetic_order": "none"}, "notes_on_the_results": {"notes": ["Without the coupling, neither edge is a threefold level that lies clear of the other bands, so no split-off energy is given.", "Spins at the valence edge: the band's two branches lie 10 meV apart. The edge lies 0.189 Å⁻¹ from the zone-boundary point k = (0, 0.5, 1), where time reversal makes them meet, and 11 meV higher than the band there. That is more than the splitting, so the edge has been moved by something else, and no linear coefficient describes it. Close to that point the band's branches part by 2αk, with α of 0.05 eV Å roughly along [3 2 −1], under 0.05 roughly along [2 0 1], and next to nothing at right angles to both, which doesn't count as the edge's.", "Spins at the conduction edge: the band's two branches lie within 1 meV of each other. Near the zone-boundary point k = (0, 0, 1.5) they part by 2αk, with a linear coefficient α of 0.06 eV Å across [0 0 1] and under 0.05 along it. The spins mix Rashba's pattern with a radial one. Their component along any one axis makes up at most 40% of their squared length, with each direction of k weighted by its splitting squared. Rashba's pattern makes up 32% of the spins' squared length, with the same weights."]}, "run_times": {"this_property": ["r²SCAN+SOC single point with band energies (10 atoms, 4×4×4 k-mesh, with a search for the band edges over many further k-points): 20 s on 16 vCPUs (Intel Xeon)."]}}